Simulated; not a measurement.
{"formula": "Hf6Fe16Si7", "space_group": "Fm-3m", "property": "Bader charges", "method": {"name": "r²SCAN, with Bader's analysis of the density", "program": "our DFT code", "known_error": "In our tests on over 100 crystals, our DFT code's and VASP's mean charges of an element differed by 0.01 e in the median, and by about 0.3 e at most, in perchlorates, where our DFT code's match a calculation with all the electrons."}, "notes": ["Sites are numbered by element in the order of the structure's list, and are given only where an element's atoms differ by 0.05 e or more.", "A Bader charge is not an oxidation state: in a salt it's usually smaller, and in an alloy it also counts how the atoms share the space.", "Our own script averages the atoms' charges, and gives any maximum of the density on a bond between two like atoms of a non-metal or metalloid to those atoms.", "Electrons between the atoms, as in an electride, count as an atom's unless the density has a maximum there.", "The values leave out spin–orbit coupling.", "The remaining notes are on the crystal's structure and ground state.", "r²SCAN puts the magnetic metals Cr, Fe and Co too low in energy beside many of their compounds, so one that has been made can seem unstable, most of all where that element is among its competing phases.", "r²SCAN can give a metal moments that are too large, or that the real one lacks, and can choose the wrong order."], "caution": "The crystal's structure or ground state is in some doubt; see the notes after the results.", "values": {"mean_charges_e": {"Hf": 1.37, "Fe": -0.26, "Si": -0.58}, "charges_of_unlike_sites_e": {"Fe1": -0.11, "Fe2": -0.42, "Si1": -0.53, "Si2": -0.59}, "mean_basin_volumes_Å3": {"Hf": 14.7, "Fe": 12.3, "Si": 14.3}}, "structure": {"cell": {"a": 11.555}, "sites": [["Hf", "24e", 0.3001, 0, 0], ["Fe", "32f", 0.1202, 0.1202, 0.1202], ["Fe", "32f", 0.3273, 0.3273, 0.3273], ["Si", "4a", 0, 0, 0], ["Si", "24d", 0, 0.25, 0.25]], "relaxed_in": "r²SCAN", "starting_structure": "a calculated one from the Materials Project"}, "ground_state": {"method": "r²SCAN", "program": "our DFT code", "energy_above_hull_meV_per_atom": 63, "magnetic_order": "antiferromagnetic"}, "notes_on_the_results": {"notes": ["The remaining notes are on the crystal's structure and ground state.", "In its magnetic order, a distortion strains the crystal by up to 0.9% and shifts atoms by up to 0.08 Å, which is averaged out in the structure that is given."]}, "run_times": {"this_property": ["Our DFT code, r²SCAN single point with Bader charges (58 atoms, 108 k-points, spin-polarised): 3.6 min on 16 vCPUs (AMD EPYC)."]}}